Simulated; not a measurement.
{"formula": "TaPNCl7", "space_group": "P2_1/c", "property": "vacancy", "of": {"defect": "P vacancy", "charge": 0}, "method": {"name": "r²SCAN+rVV10 supercell, relaxed in a fixed cell", "program": "dft", "known_error": "In 25 pure metals the vacancy's energy was 0.3 eV from the measured one on average and up to 1.1 eV off, and five vacancies other than O's in compounds with a gap were 0.2 to 1.1 eV too low; no alloy or metallic compound was checked, and of magnetic compounds only two oxides, whose O vacancies were 0.3 and 0.9 eV too high."}, "notes": ["It is in a supercell of 80 atoms that repeats every 12.7 Å.", "In the compound the chemical potential of P is at most its element's, and wherever it is lower, the vacancy costs less by as much.", "Only the neutral defect was calculated, though in a crystal with a gap a charged one may cost less.", "The values leave out spin–orbit coupling.", "The remaining notes are on the crystal's structure and ground state.", "In a crystal of molecules, the gap in r²SCAN+rVV10 was typically 35 to 45% narrower than by G₀W₀ in our tests."], "structure": {"cell": {"a": 6.381, "b": 11.02, "c": 14.763, "beta": 103.84}, "sites": [["Ta", "4e", 0.0136, 0.0853, 0.1217], ["P", "4e", 0.374, 0.0727, 0.3231], ["N", "4e", 0.2262, 0.1161, 0.2297], ["Cl", "4e", 0.0705, 0.1071, 0.83], ["Cl", "4e", 0.0771, 0.2568, 0.0386], ["Cl", "4e", 0.2095, 0.0003, 0.4085], ["Cl", "4e", 0.2593, 0.5207, 0.5405], ["Cl", "4e", 0.2849, 0.6742, 0.3439], ["Cl", "4e", 0.4186, 0.0544, 0.6928], ["Cl", "4e", 0.4503, 0.705, 0.1066]], "relaxed_in": "r²SCAN+rVV10", "starting_structure": "a calculated one from the Materials Project"}, "values": {"formation_energy_with_its_atom_put_in_its_element_eV": 5.81, "the_same_with_no_atom_moved_eV": 10.69, "element_as": "black P (space group Cmce; measured enthalpies usually start from red P or else from white P, which lies higher)", "change_of_net_moment_muB": 1.0}, "ground_state": {"method": "r²SCAN+rVV10", "program": "dft", "energy_above_hull_meV_per_atom": 43, "magnetic_order": "none"}, "notes_on_the_results": {"notes": ["Relaxing moves the nearest atom, N, by 0.15 Å outwards. The distances that shorten by 0.4 Å or more, to under 3.6 Å, are 1 Cl–N from 2.94 to 1.57 Å, 1 Cl–Cl from 3.15 to 2.01 Å, 1 Cl–Ta from 4.79 to 3.45 Å, 1 Cl–Cl from 3.63 to 3.21 Å, 1 Cl–Cl from 3.78 to 3.31 Å, 1 Cl–Cl from 3.91 to 3.33 Å and 1 more, which may include new bonds. Further out, 2 Cl move by 1.3 to 1.7 Å.", "The crystal's gap in r²SCAN+rVV10 is 3.53 eV, and the vacancy leaves 2.0 electrons in it, about 0.5 eV above the valence band, and 1.0 empty states in it, about 1.4 eV above the valence band. Further empty levels lie down to about 0.2 eV under the conduction band, and further filled levels lie up to about 0.2 eV above the valence band.", "A learned potential (PET-OMat) gave DFT its first guess. It also pushed the atoms around this vacancy to look for other minima, and the lowest that it reached in that way led DFT to the form that counts. Such a search can miss a still lower one. Ten further starting structures for DFT had a new bond or two between the vacancy's anions, or one anion moved into the empty site. Those gave no clearly lower form. Also relaxed: the same site from its first guess, 0.02 eV higher (its largest move is Cl's 2.10 Å, its shortest new contact is Cl–N at 1.57 Å and its highest filled level lies about 0.6 eV above the valence band); the same site from a starting structure with bonded anions, 0.06 eV higher (its largest move is Cl's 1.27 Å, its shortest new contact is Cl–N at 1.59 Å and its highest filled level lies about 0.6 eV above the valence band); the same site from a starting structure with an anion in the empty site, 0.58 eV higher (its largest move is Cl's 1.45 Å, its shortest new contact is Cl–N at 1.70 Å and its highest filled level lies about 0.8 eV above the valence band); the same site from a starting structure with an anion in the empty site, 1.19 eV higher; the same site from a starting structure with an anion in the empty site, 1.26 eV higher; the same site from a starting structure with an anion in the empty site, 1.33 eV higher."]}, "run_times": {"this_property": ["The learned potential PET-OMat, relaxations of a supercell with a vacancy (79 atoms, 1 defect position): 2.7 min on 16 vCPUs (AMD EPYC).", "r²SCAN+rVV10 relaxation in a fixed cell, 27 runs (3 k-points): from 36 s (80 atoms, 7 steps) to 6.3 min (79 atoms, 35 steps) on 16 vCPUs, summing to 44 min.", "r²SCAN+rVV10 single point, 31 runs: from 17 s (40 atoms, 16 k-points) to 2.2 min (79 atoms, 8 k-points, spin-polarised) on 16 vCPUs, summing to 24 min.", "r²SCAN+rVV10 single point (40 atoms, 6 k-points): 46 s on 4 vCPUs (Intel Xeon).", "Together these used 19 vCPU-hours.", "Its runs, timed or not, include those on the perfect crystal, but not any shared ones behind its element's energy."]}}